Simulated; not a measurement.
{"series": "N replaced by 2 O, on bare VN(100)", "what_changes": "the coverage", "about": "These values are gathered from the members' own records, and the series may have further members that aren't given here. A pair of members is compared in the methods that have both. The methods disagree on it if two put it in opposite orders, each by more than any stated margin, and it's otherwise too close to tell if one is within that margin. Signs are counted likewise. A percentage is null where the mean size is within the margin. Agreement between methods doesn't show that they're right.", "quantities": [{"quantity": "the mean energy of N(surface) + 2 H₂O(g) → 2 O(surface) + NH₃(g) + 1/2 H₂(g), in eV", "methods_and_checks": ["r²SCAN+rVV10, on the lowest structures that a search on learned potentials and DFT's relaxations found. A mean or a change counts from the starting surface. RPBE and rev-vdW-DF2 are single points on the r²SCAN+rVV10 structures and lattice, and of those only rev-vdW-DF2 has dispersion. The cell keeps the untreated lattice, so a modified layer can be strained. Energies have no zero-point, thermal or spin–orbit terms, and none is a barrier. These values haven't been checked against measurements."], "members": [{"member": "1.5 per nm², or 1/8 for each (1×1) cell of the unreconstructed face", "note": "Back bonds broken in the cell, besides those of the atoms that were exchanged: 1. Added atoms that lie beneath a neighbour: 0. Its own record lists a doubt.", "r²SCAN+rVV10": -1.49, "RPBE": -0.88, "rev-vdW-DF2": -0.99}, {"member": "3.0 per nm², or 1/4 for each (1×1) cell of the unreconstructed face", "note": "Back bonds broken in the cell, besides those of the atoms that were exchanged: 2. Added atoms that lie beneath a neighbour: 0. Its own record lists a doubt.", "r²SCAN+rVV10": -1.47, "RPBE": -0.86, "rev-vdW-DF2": -0.96}, {"member": "6.0 per nm², or 1/2 for each (1×1) cell of the unreconstructed face", "note": "Back bonds broken in the cell, besides those of the atoms that were exchanged: 2. Added atoms that lie beneath a neighbour: 1. Atoms other than H, N, O, S and halogens that lie over 1.2 Å from the starting places that they best match: 1 V (up to 3.0 Å; 1 lifted by over 1.5 Å, and at most 1.9). Its own record lists a doubt.", "r²SCAN+rVV10": -1.53, "RPBE": -0.79, "rev-vdW-DF2": -0.94}, {"member": "9.0 per nm², or 3/4 for each (1×1) cell of the unreconstructed face", "note": "Back bonds broken in the cell, besides those of the atoms that were exchanged: 6. Added atoms that lie beneath a neighbour: 4. Atoms other than H, N, O, S and halogens that lie over 1.2 Å from the starting places that they best match: 4 V (up to 2.7 Å; 2 lifted by over 1.5 Å, and at most 1.9). Its own record lists a doubt.", "r²SCAN+rVV10": -1.69, "RPBE": -1.05, "rev-vdW-DF2": -1.22}, {"member": "11.9 per nm², or 1 for each (1×1) cell of the unreconstructed face", "note": "Back bonds broken in the cell, besides those of the atoms that were exchanged: 5. Added atoms that lie beneath a neighbour: 6. Atoms other than H, N, O, S and halogens that lie over 1.2 Å from the starting places that they best match: 4 V (up to 3.3 Å; 3 lifted by over 1.5 Å, and at most 2.7). Its own record lists a doubt.", "r²SCAN+rVV10": -1.66, "RPBE": -1.09, "rev-vdW-DF2": -1.19}], "agreement": {"margin": 0.03, "all methods": {"on_each_member's_sign": {"agree": 5, "disagree": 0}, "on_each_pair's_order": {"agree": 6, "disagree": 2, "too_close_to_tell": 2}}, "RPBE against r²SCAN+rVV10": {"on_each_member's_sign": {"agree": 5, "disagree": 0}, "on_each_pair's_order": {"agree": 6, "disagree": 2, "too_close_to_tell": 2}, "mean_difference": 0.634, "mean_absolute_difference_as_percent_of_the_mean_size": 40.4, "mean_absolute_difference_in_changes_between_members_as_percent_of_their_mean_size": 60.7}, "rev-vdW-DF2 against r²SCAN+rVV10": {"on_each_member's_sign": {"agree": 5, "disagree": 0}, "on_each_pair's_order": {"agree": 6, "disagree": 1, "too_close_to_tell": 3}, "mean_difference": 0.508, "mean_absolute_difference_as_percent_of_the_mean_size": 32.4, "mean_absolute_difference_in_changes_between_members_as_percent_of_their_mean_size": 45.9}}}, {"quantity": "the change of the work function, in eV", "methods_and_checks": ["r²SCAN+rVV10, on the lowest structures that a search on learned potentials and DFT's relaxations found. A mean or a change counts from the starting surface. RPBE and rev-vdW-DF2 are single points on the r²SCAN+rVV10 structures and lattice, and of those only rev-vdW-DF2 has dispersion. The cell keeps the untreated lattice, so a modified layer can be strained. Energies have no zero-point, thermal or spin–orbit terms, and none is a barrier. These values haven't been checked against measurements. A rebuilt layer's shift of levels depends on the structure that its search ended in, which all the methods share. In 76 such layers a second search moved it by a mean 22% (0.24 eV) in r²SCAN+rVV10, and by up to 2 eV, with a change of sign. It moved 78 plain overlayers' shifts by a mean 4%, and seven of those by 0.05 to 0.5 eV."], "members": [{"member": "1.5 per nm², or 1/8 for each (1×1) cell of the unreconstructed face", "note": "Its own record lists a doubt.", "r²SCAN+rVV10": 0.67, "RPBE": 0.63, "rev-vdW-DF2": 0.59}, {"member": "3.0 per nm², or 1/4 for each (1×1) cell of the unreconstructed face", "note": "Its own record lists a doubt.", "r²SCAN+rVV10": 1.42, "RPBE": 1.16, "rev-vdW-DF2": 1.06}, {"member": "6.0 per nm², or 1/2 for each (1×1) cell of the unreconstructed face", "note": "Its own record lists a doubt.", "r²SCAN+rVV10": 1.74, "RPBE": 1.5, "rev-vdW-DF2": 1.35}, {"member": "9.0 per nm², or 3/4 for each (1×1) cell of the unreconstructed face", "note": "Its own record lists a doubt.", "r²SCAN+rVV10": 1.39, "RPBE": 1.04, "rev-vdW-DF2": 0.91}, {"member": "11.9 per nm², or 1 for each (1×1) cell of the unreconstructed face", "note": "Its own record lists a doubt.", "r²SCAN+rVV10": 2.21, "RPBE": 1.9, "rev-vdW-DF2": 1.7}], "agreement": {"margin": 0.03, "all methods": {"on_each_member's_sign": {"agree": 5, "disagree": 0}, "on_each_pair's_order": {"agree": 9, "disagree": 0, "too_close_to_tell": 1}}, "RPBE against r²SCAN+rVV10": {"on_each_member's_sign": {"agree": 5, "disagree": 0}, "on_each_pair's_order": {"agree": 9, "disagree": 0, "too_close_to_tell": 1}, "mean_difference": -0.24, "mean_absolute_difference_as_percent_of_the_mean_size": 16.2, "mean_absolute_difference_in_changes_between_members_as_percent_of_their_mean_size": 20.1}, "rev-vdW-DF2 against r²SCAN+rVV10": {"on_each_member's_sign": {"agree": 5, "disagree": 0}, "on_each_pair's_order": {"agree": 9, "disagree": 0, "too_close_to_tell": 1}, "mean_difference": -0.364, "mean_absolute_difference_as_percent_of_the_mean_size": 24.5, "mean_absolute_difference_in_changes_between_members_as_percent_of_their_mean_size": 28.6}}}, {"quantity": "the energy to take off VO(g), in eV", "methods_and_checks": ["r²SCAN+rVV10. Each value is one local removal from the lowest structure that a search found, with ligands from within 5 Å. What stays behind was only relaxed, so a value is an upper bound, and can jump by several eV between members with the atom that was within reach and how well its hole heals. All the methods share those structures, so their agreement doesn't make such a jump a trend in etching. None has been checked against a measurement. RPBE and rev-vdW-DF2 are single points on the r²SCAN+rVV10 structures and lattice, and of those only rev-vdW-DF2 has dispersion. The cell keeps the untreated lattice, so a modified layer can be strained. Energies have no zero-point, thermal or spin–orbit terms, and none is a barrier."], "members": [{"member": "1.5 per nm², or 1/8 for each (1×1) cell of the unreconstructed face", "note": "Bonds cut: 3 V–N and 1 V–O. It had 1 of its 1 ligand already. Its own record lists a doubt.", "r²SCAN+rVV10": 6.47, "RPBE": 4.94, "rev-vdW-DF2": 6.04}, {"member": "3.0 per nm², or 1/4 for each (1×1) cell of the unreconstructed face", "note": "Bonds cut: 3 V–N and 1 V–O. It had 1 of its 1 ligand already. Its own record lists a doubt.", "r²SCAN+rVV10": 5.98, "RPBE": 4.47, "rev-vdW-DF2": 5.62}, {"member": "6.0 per nm², or 1/2 for each (1×1) cell of the unreconstructed face", "note": "Bonds cut: 2 V–N and 2 V–O. It had 1 of its 1 ligand already. Its own record lists a doubt.", "r²SCAN+rVV10": 6.16, "RPBE": 4.36, "rev-vdW-DF2": 5.55}, {"member": "11.9 per nm², or 1 for each (1×1) cell of the unreconstructed face", "note": "Bonds cut: 3 V–O. It had 1 of its 1 ligand already. Its own record lists a doubt.", "r²SCAN+rVV10": 6.6, "RPBE": 5.31, "rev-vdW-DF2": 6.17}], "agreement": {"margin": 0.03, "all methods": {"on_each_member's_sign": {"agree": 4, "disagree": 0}, "on_each_pair's_order": {"agree": 5, "disagree": 1}}, "RPBE against r²SCAN+rVV10": {"on_each_member's_sign": {"agree": 4, "disagree": 0}, "on_each_pair's_order": {"agree": 5, "disagree": 1}, "mean_difference": -1.53, "mean_absolute_difference_as_percent_of_the_mean_size": 24.3, "mean_absolute_difference_in_changes_between_members_as_percent_of_their_mean_size": 71.4}, "rev-vdW-DF2 against r²SCAN+rVV10": {"on_each_member's_sign": {"agree": 4, "disagree": 0}, "on_each_pair's_order": {"agree": 5, "disagree": 1}, "mean_difference": -0.458, "mean_absolute_difference_as_percent_of_the_mean_size": 7.3, "mean_absolute_difference_in_changes_between_members_as_percent_of_their_mean_size": 34.6}}}, {"quantity": "the energy to take off VO₂(g), in eV", "methods_and_checks": ["r²SCAN+rVV10. Each value is one local removal from the lowest structure that a search found, with ligands from within 5 Å. What stays behind was only relaxed, so a value is an upper bound, and can jump by several eV between members with the atom that was within reach and how well its hole heals. All the methods share those structures, so their agreement doesn't make such a jump a trend in etching. None has been checked against a measurement. RPBE and rev-vdW-DF2 are single points on the r²SCAN+rVV10 structures and lattice, and of those only rev-vdW-DF2 has dispersion. The cell keeps the untreated lattice, so a modified layer can be strained. Energies have no zero-point, thermal or spin–orbit terms, and none is a barrier."], "members": [{"member": "1.5 per nm², or 1/8 for each (1×1) cell of the unreconstructed face", "note": "Bonds cut: 5 V–N and 6 V–O. It had none of its 2 ligands, and took 2 from other atoms. Its own record lists a doubt.", "r²SCAN+rVV10": 7.83, "RPBE": 5.28, "rev-vdW-DF2": 6.87}, {"member": "3.0 per nm², or 1/4 for each (1×1) cell of the unreconstructed face", "note": "Bonds cut: 4 V–N and 3 V–O. It had 1 of its 2 ligands, but by the net change it left 1 of those behind, and took 2 from other atoms. Its own record lists a doubt.", "r²SCAN+rVV10": 6.02, "RPBE": 4.1, "rev-vdW-DF2": 5.18}, {"member": "6.0 per nm², or 1/2 for each (1×1) cell of the unreconstructed face", "note": "Bonds cut: 1 V–N and 3 V–O. It had 2 of its 2 ligands already. Its own record lists a doubt.", "r²SCAN+rVV10": 6.15, "RPBE": 3.9, "rev-vdW-DF2": 5.22}, {"member": "9.0 per nm², or 3/4 for each (1×1) cell of the unreconstructed face", "note": "Bonds cut: 4 V–O. It had 2 of its 2 ligands already. Its own record lists a doubt.", "r²SCAN+rVV10": 7.2, "RPBE": 4.64, "rev-vdW-DF2": 6.11}, {"member": "11.9 per nm², or 1 for each (1×1) cell of the unreconstructed face", "note": "Bonds cut: 3 V–O. It had 2 of its 2 ligands already. Its own record lists a doubt.", "r²SCAN+rVV10": 7.0, "RPBE": 5.47, "rev-vdW-DF2": 6.53}], "agreement": {"margin": 0.03, "all methods": {"on_each_member's_sign": {"agree": 5, "disagree": 0}, "on_each_pair's_order": {"agree": 7, "disagree": 3}}, "RPBE against r²SCAN+rVV10": {"on_each_member's_sign": {"agree": 5, "disagree": 0}, "on_each_pair's_order": {"agree": 7, "disagree": 3}, "mean_difference": -2.16, "mean_absolute_difference_as_percent_of_the_mean_size": 31.6, "mean_absolute_difference_in_changes_between_members_as_percent_of_their_mean_size": 57.6}, "rev-vdW-DF2 against r²SCAN+rVV10": {"on_each_member's_sign": {"agree": 5, "disagree": 0}, "on_each_pair's_order": {"agree": 9, "disagree": 1}, "mean_difference": -0.858, "mean_absolute_difference_as_percent_of_the_mean_size": 12.5, "mean_absolute_difference_in_changes_between_members_as_percent_of_their_mean_size": 29.1}}}, {"quantity": "the energy to take off NO(g), in eV", "methods_and_checks": ["r²SCAN+rVV10. Each value is one local removal from the lowest structure that a search found, with ligands from within 5 Å. What stays behind was only relaxed, so a value is an upper bound, and can jump by several eV between members with the atom that was within reach and how well its hole heals. All the methods share those structures, so their agreement doesn't make such a jump a trend in etching. None has been checked against a measurement. RPBE and rev-vdW-DF2 are single points on the r²SCAN+rVV10 structures and lattice, and of those only rev-vdW-DF2 has dispersion. The cell keeps the untreated lattice, so a modified layer can be strained. Energies have no zero-point, thermal or spin–orbit terms, and none is a barrier."], "members": [{"member": "1.5 per nm², or 1/8 for each (1×1) cell of the unreconstructed face", "note": "Bonds cut: 5 V–N and 1 V–O. It had none of its 1 ligand, and took 1 from other atoms. Its own record lists a doubt.", "r²SCAN+rVV10": 6.57, "RPBE": 5.09, "rev-vdW-DF2": 5.88}, {"member": "3.0 per nm², or 1/4 for each (1×1) cell of the unreconstructed face", "note": "Bonds cut: 1 V–O and 5 V–N. It had none of its 1 ligand, and took 1 from other atoms. Its own record lists a doubt.", "r²SCAN+rVV10": 6.74, "RPBE": 5.44, "rev-vdW-DF2": 6.24}, {"member": "6.0 per nm², or 1/2 for each (1×1) cell of the unreconstructed face", "note": "Bonds cut: 5 V–N and 1 V–O. It had none of its 1 ligand, and took 1 from other atoms. Its own record lists a doubt.", "r²SCAN+rVV10": 7.11, "RPBE": 5.56, "rev-vdW-DF2": 6.32}, {"member": "9.0 per nm², or 3/4 for each (1×1) cell of the unreconstructed face", "note": "Bonds cut: 6 V–N and 3 V–O. It had none of its 1 ligand, and took 1 from other atoms. Its own record lists a doubt.", "r²SCAN+rVV10": 8.12, "RPBE": 5.77, "rev-vdW-DF2": 7.04}, {"member": "11.9 per nm², or 1 for each (1×1) cell of the unreconstructed face", "note": "Bonds cut: 4 V–N and 2 V–O. It had none of its 1 ligand, and took 1 from other atoms. Its own record lists a doubt.", "r²SCAN+rVV10": 8.14, "RPBE": 6.87, "rev-vdW-DF2": 7.58}], "agreement": {"margin": 0.03, "all methods": {"on_each_member's_sign": {"agree": 5, "disagree": 0}, "on_each_pair's_order": {"agree": 9, "disagree": 0, "too_close_to_tell": 1}}, "RPBE against r²SCAN+rVV10": {"on_each_member's_sign": {"agree": 5, "disagree": 0}, "on_each_pair's_order": {"agree": 9, "disagree": 0, "too_close_to_tell": 1}, "mean_difference": -1.59, "mean_absolute_difference_as_percent_of_the_mean_size": 21.7, "mean_absolute_difference_in_changes_between_members_as_percent_of_their_mean_size": 53.3}, "rev-vdW-DF2 against r²SCAN+rVV10": {"on_each_member's_sign": {"agree": 5, "disagree": 0}, "on_each_pair's_order": {"agree": 9, "disagree": 0, "too_close_to_tell": 1}, "mean_difference": -0.724, "mean_absolute_difference_as_percent_of_the_mean_size": 9.9, "mean_absolute_difference_in_changes_between_members_as_percent_of_their_mean_size": 30.8}}}]}